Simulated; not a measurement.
{"formula": "HoNiSi2", "space_group": "Cmcm", "property": "surface energy and work function", "of": {"face": "(1 3 1)", "termination": "Ni, with Si at 0.38 Å beneath it as cut"}, "method": {"name": "r²SCAN on a slab", "program": "our DFT code", "known_error": "In our r²SCAN tests, work functions were 0.2 eV too low on average and up to 0.7 (37 faces of 16 crystals), and five elements' mean surface energies within 21% of measurement; compounds' are untested."}, "notes": ["The slab has no spin, so any moment that Ni would take up at the face is left out.", "The surface stress is rough: in our test on one face of a metal, it went from 0.8 to 1.9 N/m with the mesh and the thickness.", "The cut breaks 19.5 Ho–Si (2.99 to 3.10 Å), 7.8 Ho–Ni (3.02 Å), 7.8 Ni–Si (2.30 to 2.31 Å) and 2.0 Si–Si (2.37 Å) bonds per nm², for the two new faces together.", "The slab is bare and stoichiometric. A learned potential (PET-OMat) chose its cut and starting positions, from which r²SCAN relaxed it. A reconstruction may have been missed, and no other thickness was tried.", "The remaining notes are on the crystal's structure and ground state.", "Ho is calculated as trivalent, with its 4f electrons held in the core, so their moment and levels are left out. Its PAW file is pslibrary's, regenerated with an added f projector that was set by agreement with VASP."], "structure": {"cell": {"a": 3.949, "b": 16.345, "c": 3.938}, "sites": [["Ho", "4c", 0, 0.1062, 0.25], ["Ni", "4c", 0, 0.3228, 0.25], ["Si", "4c", 0, 0.4599, 0.25], ["Si", "4c", 0, 0.7497, 0.25]], "relaxed_in": "r²SCAN", "starting_structure": "a calculated one from the Materials Project", "slab": {"atoms": 40, "thickness_A": 12.4, "surface_cell": {"a": 5.58, "b": 9.28, "gamma": 81.4}}}, "values": {"surface_energy_J_per_m2": 1.47, "work_function_eV": 4.1, "tensile_surface_stress_averaged_over_directions_N_per_m": 1.2, "outer_atoms_move_out_from_slab_middle_A": {"Ni": -0.3}}, "ground_state": {"method": "r²SCAN", "program": "our DFT code", "energy_above_hull_meV_per_atom": 0, "magnetic_order_without_4f_moments": "none"}, "run_times": {"this_property": ["The learned potential PET-OMat, first guess at the structure, which DFT may not use (8 atoms): 8 s on 4 vCPUs (AMD EPYC).", "The learned potential PET-OMat, screening and relaxations of candidate slabs, 3 runs (at most 112 atoms): from 23 s (1 face) to 2.5 min (14 faces) on 16 vCPUs, summing to 3.4 min.", "Our DFT code, r²SCAN relaxation in a fixed cell, 2 runs (cell with vacuum, 5 steps): 44 s (48 atoms, 30 k-points) and 63 s (40 atoms, 28 k-points) on 16 vCPUs.", "Our DFT code, r²SCAN relaxation in a fixed cell (24 atoms, 50 k-points, cell with vacuum, 5 steps): 66 s on 4 vCPUs (Intel Xeon 6975P-C).", "Our DFT code, r²SCAN single point, 2 runs (cell with vacuum): 81 s (40 atoms, 60 k-points) and 3.1 min (48 atoms, 56 k-points) on 16 vCPUs.", "Our DFT code, r²SCAN single point, 4 runs: from 54 s (8 atoms, 1,848 k-points) to 3.9 min (24 atoms, 98 k-points, cell with vacuum) on 4 vCPUs (Intel Xeon), summing to 8.8 min.", "Together these used 3.2 vCPU-hours.", "These runs were for 3 cuts of its faces together."]}}